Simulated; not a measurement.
{"formula": "Ba6Al4(B6O13)(B6O14)(BO3)2", "space_group": "P-1", "property": "relaxed structure and ground state", "method": {"name": "RPBE", "program": "dft", "in_general": "The crystal is relaxed with density functional theory in a plane-wave PAW code, using RPBE, a GGA functional, with spin. DFT starts from a learned potential's guess (PET-MAD or PET-OMat) where that lies near the starting structure, and from the starting structure too where the guess goes far. A few collinear magnetic orders are tried wherever a moment survives, and the relaxation keeps the starting symmetry unless such an order lowers it. All this is at 0 K, for perfectly ordered crystals, without zero-point energy, spin–orbit coupling, a Hubbard U or long-range dispersion forces."}, "structure": {"cell": {"a": 7.184, "b": 14.335, "c": 15.034, "alpha": 87.18, "beta": 88.79, "gamma": 84.44}, "sites": [["Ba", "2i", 0.0466, 0.1387, 0.2443], ["Ba", "2i", 0.056, 0.634, 0.2433], ["Ba", "2i", 0.2069, 0.8995, 0.4546], ["Ba", "2i", 0.2125, 0.4054, 0.4523], ["Ba", "2i", 0.4231, 0.883, 0.176], ["Ba", "2i", 0.4308, 0.3891, 0.1723], ["Al", "2i", 0.054, 0.5905, 0.9659], ["Al", "2i", 0.0639, 0.182, 0.9582], ["Al", "2i", 0.2846, 0.6408, 0.6272], ["Al", "2i", 0.2908, 0.1383, 0.6285], ["B", "2i", 0.0009, 0.6088, 0.7696], ["B", "2i", 0.0121, 0.1165, 0.775], ["B", "2i", 0.1649, 0.6653, 0.4452], ["B", "2i", 0.1667, 0.1623, 0.4472], ["B", "2i", 0.2278, 0.3695, 0.9339], ["B", "2i", 0.2554, 0.8608, 0.9258], ["B", "2i", 0.4131, 0.446, 0.6508], ["B", "2i", 0.4188, 0.1204, 0.035], ["B", "2i", 0.4282, 0.6216, 0.0361], ["B", "2i", 0.4276, 0.9443, 0.6524], ["B", "2i", 0.4382, 0.7203, 0.3392], ["B", "2i", 0.4347, 0.2236, 0.3392], ["B", "2i", 0.4705, 0.3741, 0.804], ["B", "2i", 0.4991, 0.1271, 0.1981], ["O", "2i", 0.0374, 0.37, 0.1412], ["O", "2i", 0.0412, 0.8422, 0.1429], ["O", "2i", 0.0735, 0.8546, 0.9488], ["O", "2i", 0.0724, 0.5908, 0.4255], ["O", "2i", 0.0819, 0.0874, 0.4208], ["O", "2i", 0.0817, 0.3045, 0.9662], ["O", "2i", 0.0964, 0.9461, 0.2583], ["O", "2i", 0.1109, 0.4476, 0.2718], ["O", "2i", 0.1122, 0.46, 0.9503], ["O", "2i", 0.1432, 0.6544, 0.7249], ["O", "2i", 0.1675, 0.1498, 0.7311], ["O", "2i", 0.1631, 0.1869, 0.5361], ["O", "2i", 0.1787, 0.6962, 0.5312], ["O", "2i", 0.2374, 0.7208, 0.374], ["O", "2i", 0.2428, 0.2241, 0.3827], ["O", "2i", 0.2913, 0.6213, 0.9743], ["O", "2i", 0.2948, 0.1224, 0.9675], ["O", "2i", 0.2874, 0.3542, 0.842], ["O", "2i", 0.3091, 0.8581, 0.8371], ["O", "2i", 0.3484, 0.5217, 0.5965], ["O", "2i", 0.3592, 0.0194, 0.5992], ["O", "2i", 0.3734, 0.1052, 0.1239], ["O", "2i", 0.3966, 0.5991, 0.1262], ["O", "2i", 0.3924, 0.8703, 0.9902], ["O", "2i", 0.395, 0.3577, 0.994], ["O", "2i", 0.4094, 0.2087, 0.2415], ["O", "2i", 0.4311, 0.706, 0.2416], ["O", "2i", 0.4366, 0.8552, 0.6196], ["O", "2i", 0.4406, 0.3581, 0.6147], ["O", "2i", 0.4488, 0.4584, 0.7396], ["O", "2i", 0.4859, 0.957, 0.7388], ["O", "2i", 0.4967, 0.8131, 0.3552], ["O", "2i", 0.4993, 0.6847, 0.6505]], "relaxed_in": "RPBE", "starting_structure": "a measured one from the Crystallography Open Database", "before_relaxation": {"space_group": "P-1", "cell": {"a": 7.007, "b": 13.88, "c": 14.702, "alpha": 86.48, "beta": 88.99, "gamma": 83.46}, "sites": [["Ba", "2i", 0.0414, 0.1458, 0.2423], ["Ba", "2i", 0.0496, 0.6409, 0.242], ["Ba", "2i", 0.2122, 0.9055, 0.4539], ["Ba", "2i", 0.2159, 0.408, 0.4531], ["Ba", "2i", 0.428, 0.8879, 0.175], ["Ba", "2i", 0.4365, 0.3904, 0.172], ["Al", "2i", 0.0504, 0.5927, 0.965], ["Al", "2i", 0.0606, 0.1786, 0.9574], ["Al", "2i", 0.2824, 0.6418, 0.6267], ["Al", "2i", 0.2862, 0.1408, 0.6279], ["B", "2i", 0.0008, 0.6096, 0.7693], ["B", "2i", 0.009, 0.1146, 0.7731], ["B", "2i", 0.1579, 0.671, 0.4459], ["B", "2i", 0.1603, 0.1692, 0.4467], ["B", "2i", 0.2328, 0.3674, 0.932], ["B", "2i", 0.2532, 0.8631, 0.9257], ["B", "2i", 0.4165, 0.4451, 0.6478], ["B", "2i", 0.4184, 0.1189, 0.0344], ["B", "2i", 0.4239, 0.6253, 0.0346], ["B", "2i", 0.4251, 0.9444, 0.6487], ["B", "2i", 0.4297, 0.7249, 0.3384], ["B", "2i", 0.431, 0.2268, 0.3397], ["B", "2i", 0.4791, 0.3731, 0.8033], ["B", "2i", 0.4978, 0.1275, 0.1992], ["O", "2i", 0.0455, 0.3628, 0.1416], ["O", "2i", 0.0495, 0.8474, 0.1429], ["O", "2i", 0.0704, 0.8541, 0.9475], ["O", "2i", 0.0718, 0.5944, 0.4251], ["O", "2i", 0.0781, 0.0927, 0.4229], ["O", "2i", 0.0804, 0.3062, 0.963], ["O", "2i", 0.0959, 0.9496, 0.2626], ["O", "2i", 0.1057, 0.45, 0.2699], ["O", "2i", 0.1167, 0.4602, 0.9514], ["O", "2i", 0.1481, 0.6542, 0.7271], ["O", "2i", 0.1618, 0.1524, 0.731], ["O", "2i", 0.1637, 0.197, 0.5353], ["O", "2i", 0.1713, 0.7014, 0.5326], ["O", "2i", 0.2299, 0.7291, 0.3744], ["O", "2i", 0.2335, 0.2306, 0.3796], ["O", "2i", 0.2888, 0.6241, 0.9712], ["O", "2i", 0.2939, 0.117, 0.9666], ["O", "2i", 0.2939, 0.3541, 0.84], ["O", "2i", 0.3095, 0.8564, 0.8363], ["O", "2i", 0.3438, 0.5227, 0.5926], ["O", "2i", 0.3489, 0.0215, 0.5949], ["O", "2i", 0.373, 0.1035, 0.1245], ["O", "2i", 0.3898, 0.5997, 0.1251], ["O", "2i", 0.3916, 0.869, 0.9908], ["O", "2i", 0.3989, 0.3515, 0.9935], ["O", "2i", 0.407, 0.2103, 0.2415], ["O", "2i", 0.4196, 0.7079, 0.2417], ["O", "2i", 0.4431, 0.8547, 0.616], ["O", "2i", 0.448, 0.356, 0.6131], ["O", "2i", 0.4587, 0.4586, 0.7366], ["O", "2i", 0.4843, 0.9577, 0.7363], ["O", "2i", 0.4966, 0.8169, 0.3523], ["O", "2i", 0.4998, 0.6813, 0.6508]]}}, "values": {"volume_Å3_per_atom": 13.5, "density_g_per_cm3": 3.48, "formation_energy_eV_per_atom": -2.61, "band_gap_eV": 4.62, "least_direct_gap_eV": 4.62, "magnetic_order": "none"}, "measured": ["The calculation began from the structure of COD 1560698 (Chen et al., Journal of Solid State Chemistry, 2016, doi:10.1016/j.jssc.2016.10.014)."], "notes_on_the_results": {"notes": ["Relaxed Ba₆Al₄(B₆O₁₃)(B₆O₁₄)(BO₃)₂: space group P-1, 114 atoms in the primitive cell, 13.50 Å³ per atom, 3.48 g/cm³", "Neighbours: Ba1 has 8 O at 2.73 to 3.19 Å [2 more O at 3.51 to 3.59 Å]. Ba2 has 9 O at 2.68 to 3.39 Å [1 more O at 3.55 Å]. Ba3 has 10 O (9 at 2.76 to 3.12 and 1 at 3.50 Å) [1 more O at 4.05 Å]. Ba4 has 10 O at 2.72 to 3.47 Å [1 more O at 3.91 Å]. Ba5 has 9 O at 2.67 to 3.27 Å [1 more O at 3.83 Å]. Ba6 has 9 O (8 at 2.76 to 3.04 and 1 at 3.45 Å) [1 more O at 3.85 Å]. Al1 has 5 O at 1.80 to 2.02 Å. Al2, Al3 and Al4 have 4 O at 1.76 to 1.80 Å [AlO₄ tetrahedron, angles 104 to 116°]. B1, B2, B3, B4, B6, B7, B8, B9 and B10 have 3 O at 1.35 to 1.42 Å. B5, B11, B12, B13 and B14 have 4 O at 1.46 to 1.53 Å. O1, O3, O16 and O17 have 1 B at 1.35 to 1.41 Å, 1 Al at 1.78 to 1.81 Å (B–O–Al 130 to 140°) and 1 Ba at 2.92 to 3.04 Å. O2, O20 and O21 have 1 B at 1.37 to 1.42 Å, 1 Al at 1.77 to 1.80 Å (B–O–Al 128 to 139°) and 2 Ba (1 at 2.92 to 3.12 and 1 at 3.27 to 3.50 Å). O4, O5 and O8 have 1 B at 1.36 to 1.37 Å and 3 Ba at 2.68 to 2.85 Å. O6 has 1 B at 1.53 Å, 2 Al at 1.78 and 2.02 Å and 1 Ba at 3.37 Å. O7 has 1 B at 1.36 Å and 3 Ba (1 at 2.73, 1 at 2.75 and 1 at 3.10 Å). O9 has 1 B at 1.50 Å and 2 Al at 1.88 and 1.90 Å. O10, O11, O12 and O13 have 1 B at 1.40 to 1.41 Å, 1 Al at 1.76 to 1.78 Å (B–O–Al 131 to 139°) and 2 Ba at 3.04 to 3.45 Å. O14, O15, O23 and O26 have 2 B at 1.40 to 1.52 Å (120 to 132° apart) and 2 Ba at 2.76 to 3.04 Å. O18, O19, O24, O25, O28, O29, O30 and O31 have 2 B at 1.38 to 1.51 Å (117 to 125° apart) and 1 Ba at 2.76 to 3.02 Å. O22 and O27 have 2 B at 1.38 to 1.51 Å (123 to 125° apart) and 2 Ba at 2.67 to 3.23 Å. O32 and O33 have 1 B at 1.46 to 1.47 Å, 1 Al at 1.76 to 1.77 Å (B–O–Al 137°) and 2 Ba at 2.77 to 2.87 Å. The shortest Al–Al distance is 2.91 Å, Ba–B 3.20 Å and Ba–Al 3.61 Å.", "Formation energy: −2.610 eV per atom, from bcc Ba (space group Im-3m), fcc Al (space group Fm-3m), α-rhombohedral B (space group R-3m) and O₂ molecules.", "Magnetism: no moments survive from a start with parallel spins.", "Band gap (RPBE): 4.62 eV, direct, at Γ."]}, "run_times": {"this_calculation": ["The learned potential PET-MAD, first guess at the structure, which DFT may not use (114 atoms): 1.8 min on 4 vCPUs (AMD EPYC).", "RPBE single point, 2 runs (114 atoms): 36 s (8 k-points, spin-polarised) and 52 s (36 k-points) on 16 vCPUs (AMD EPYC).", "RPBE relaxation (114 atoms, 8 k-points, 10 steps): 52 s on 16 vCPUs (AMD EPYC).", "RPBE single point with band energies, 2 runs (114 atoms, 8 k-points): 28 s (bands at 7 k-points) and 54 s (bands at 34 k-points) on 16 vCPUs (AMD EPYC).", "Together these used 66 vCPU-minutes."]}}